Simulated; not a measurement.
{"formula": "Cu15Al4Si", "space_group": "P4/mmm", "property": "plasma frequency and Fermi velocity", "method": {"name": "r²SCAN", "program": "The DFT code and BoltzTraP2 26.3.1", "known_error": "In our tests on 28 metals, its plasma frequencies missed the measured ones by 13% in the median and were mostly too high, most of all in the magnets Fe and FeSn, at 1.7 and 2.6 times the measured."}, "notes": ["BoltzTraP2 interpolated the bands from 10286 irreducible k-points. The sums over the Fermi surface are at 300 K, without spin–orbit coupling. The plasma frequency is Drude's, unscreened. All electrons are taken to have one mean free path λ, which isn't calculated. Correlations that make electrons heavier are left out."], "structure": {"cell": {"a": 3.633, "c": 18.161}, "sites": [["Cu", "1a", 0, 0, 0], ["Cu", "2e", 0, 0.5, 0.5], ["Cu", "2g", 0, 0, 0.1975], ["Cu", "2g", 0, 0, 0.3993], ["Cu", "4i", 0, 0.5, 0.0966], ["Cu", "4i", 0, 0.5, 0.2986], ["Al", "2h", 0.5, 0.5, 0.1983], ["Al", "2h", 0.5, 0.5, 0.3995], ["Si", "1c", 0.5, 0.5, 0]], "relaxed_in": "r²SCAN", "starting_structure": "a calculated one from the Alexandria database"}, "values": {"plasma_frequency_eV": 7.6, "rms_fermi_velocity_1e5_m_per_s": 9.79, "resistivity_times_mean_free_path_1e-16_ohm_m2": 8.63, "lowest_plasma_frequency_eV": 7.1, "highest_plasma_frequency_eV": 7.84, "resistivity_times_mean_free_path_along_best_axis_1e-16_ohm_m2": 8.08, "resistivity_times_mean_free_path_along_worst_axis_1e-16_ohm_m2": 9.99}, "ground_state": {"method": "r²SCAN", "program": "dft", "energy_above_hull_meV_per_atom": 14, "magnetic_order": "none"}, "notes_on_the_results": {"notes": ["The plasma frequency is 7.84 eV in the ab plane and 7.10 along c, with a root mean square of 7.60. On their own k-mesh, these sums have 0.28 states per eV and atom at the Fermi level.", "The resistivity times λ is 8.08 × 10⁻¹⁶ Ω m² in the ab plane and 9.99 along c, with a harmonic mean of 8.63."]}, "run_times": {"this_property": ["r²SCAN single point with band energies, 43 runs (20 atoms, 256 k-points): from 12 s (bands at 45 k-points) to 85 s (bands at 466 k-points) on 16 vCPUs, summing to 28 min.", "BoltzTraP2, band interpolation and Boltzmann transport, 5 runs (20 atoms, 9 bands): from 11 s (45 irreducible k-points) to 28 s (1,404 irreducible k-points) on 4 vCPUs (Intel Xeon), summing to 98 s.", "BoltzTraP2, band interpolation and Boltzmann transport, 2 runs (20 atoms, 9 bands): 77 s (3,731 irreducible k-points) and 8.6 min (10,286 irreducible k-points) on 32 vCPUs (Intel Xeon).", "Together these used 13 vCPU-hours."]}}